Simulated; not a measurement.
{"formula": "Y2NiZn3", "space_group": "Pmm2", "property": "orbital make-up of the electronic states", "method": {"name": "r²SCAN, with Löwdin's projections of the states", "program": "our DFT code", "known_error": "In our tests on 61 crystals, our DFT code and VASP agreed within 0.05 eV on a centre and 1 point on a share nine times in ten, but another choice of orbitals often changes a share by 10 to 60% of itself, and typically moves a centre by 0.1 eV, or by 0.3 for an early metal's d and 0.7 for a metal's p."}, "notes": ["Our DFT code projects the states on free atoms' orbitals, made orthogonal by Löwdin's method, and our own script averages over energy, so counts and shares are approximate.", "A shell's centre is the mean energy of the middle 80% of its filled states, over all its element's atoms, and its marks are the means around their 10% and 90% points. Its count includes its share of the bonds, so a formally empty shell has one too.", "In our tests against measurement (in arXiv:1505.05245 and arXiv:2007.11150), r²SCAN put the d states of Zn and Cd 1.6 to 3.2 eV too high.", "Energies are from the Fermi level, and states are counted down to −12 eV, or −17 for Y 4d and Zn 3d. A shell may have gaps between its marks, so its centre is a mean and needn't be a level. Weight in a distant band can pull a mark far out, and the centre too.", "Densities of states are of both spins, and are converged to about 5%, except beside narrow peaks and in dips. Those at the Fermi level are averaged over about 0.1 eV, so beside a steep edge they take in its tail.", "The rest of the states lies in shells that aren't named, such as most elements' outer s, or in no orbital, as between the atoms. Most metals' empty p shells aren't projected on, so their neighbours' counts and shares take in part of that weight.", "The d shell of Y is wide enough to take in part of the neighbours' states, so its weight in the filled states and at the Fermi level can be too high."], "structure": {"cell": {"a": 3.601, "b": 4.301, "c": 7.452}, "sites": [["Y", "1a", 0, 0, 0], ["Y", "1b", 0, 0.5, 0.4616], ["Ni", "1c", 0.5, 0, 0.3106], ["Zn", "1c", 0.5, 0, 0.6413], ["Zn", "1d", 0.5, 0.5, 0.1465], ["Zn", "1d", 0.5, 0.5, 0.8094]], "relaxed_in": "r²SCAN", "starting_structure": "a calculated one from the Alexandria database"}, "values": {"filled_shells": {"Y 4d": {"electrons_per_atom": 2.5, "centre_eV": -2.03, "lower_mark_eV": -5.4, "upper_mark_eV": -0.3}, "Ni 3d": {"electrons_per_atom": 8.9, "centre_eV": -1.71, "lower_mark_eV": -2.3, "upper_mark_eV": -1.0}, "Zn 3d": {"electrons_per_atom": 9.9, "centre_eV": -7.32, "lower_mark_eV": -7.7, "upper_mark_eV": -6.9}}, "states_at_the_fermi_level_per_eV_per_atom": 0.7, "mean_states_per_eV_per_atom_in_ranges_from_the_fermi_level": {"−1.5 to 0 eV": 0.71, "−0.3 to 0 eV": 0.65, "0 to 0.3 eV": 0.75, "0 to 1.5 eV": 0.61}, "shares_at_the_fermi_level_percent": {"Y 4d": 50, "Ni 3d": 11, "Zn 3d": 1, "the rest": 38}, "states_at_the_fermi_level_per_eV_per_atom_of_its_element": {"Y 4d": 1.05, "Ni 3d": 0.44, "Zn 3d": 0.011}}, "ground_state": {"method": "r²SCAN", "program": "our DFT code", "energy_above_hull_meV_per_atom": 36, "magnetic_order": "none"}, "notes_on_the_results": {"notes": ["Within 1.5 eV of the Fermi level the density of states, per eV and atom and averaged over about 0.1 eV, is highest (1.61) at the lower end of that range. Within 1.5 eV of the Fermi level it is lowest (0.44) at the upper end of that range."]}, "run_times": {"this_property": ["Our DFT code, r²SCAN single point with density of states (6 atoms, 400 k-points, 2,430-point k-mesh for the density of states): 27 s on 16 vCPUs (AMD EPYC)."]}}